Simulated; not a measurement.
{"series": "Lone atoms going under NbSi₂(10-12)", "what_changes": "the guest", "about": "These values are gathered from the members' own records, and the series may have further members that aren't given here. A pair of members is compared in the methods that have both. The methods disagree on it if two put it in opposite orders, each by more than any stated margin, and it's otherwise too close to tell if one is within that margin. Signs are counted likewise. A percentage is null where the mean size is within the margin. Agreement between methods doesn't show that they're right.", "quantities": [{"quantity": "the shallow state's energy over that on the face, in eV", "methods_and_checks": ["Plane-wave PAW DFT in VASP 6.6.1, with its usual datasets at 450 eV. rev-vdW-DF2 made the structures, from the proposals of the learned potential PET-MAD. RPBE, BEEF-vdW and r²SCAN+rVV10 are single points on those, with all lengths scaled to each one's own lattice. The face is an ideal one, in a small cell with no other defect, and energies are electronic unless they say otherwise. The shallow zone is the first 2 to 3 Å under the face, and the deep one the next as many. The values are for one atom going under, while any others stay on the face. Our check against measurements, mostly quoted ones, had only lone atoms in pure metals, with no halogen and only two on a lattice site. It added the interstitials' zero-point energies. For the deepest H's energy against the enthalpy of solution in the bulk, in 14 cases (H), rev-vdW-DF2 was off by a mean 0.11 eV (24% of their mean size), and by 21% in the changes between them, which met our mark. The first figure is 42% in RPBE, 52% in BEEF-vdW and 23% in r²SCAN+rVV10. For the face's state against the deepest, beside the enthalpy of segregation, in 15 cases (C, S, Si and H), rev-vdW-DF2 was off by a mean 0.29 eV (23% of their mean size), and by 56% in the changes between them, which missed our mark. The first figure is 25% in RPBE, 25% in BEEF-vdW and 30% in r²SCAN+rVV10. Those on a lattice site were off by 0.70 eV (50%) and 0.75 eV (79%), against measurements that we had marked beforehand as weak. For the barriers against measured ones, most of which are of diffusion in the bulk and were set beside the inner hop's, in 15 cases (C, H, N and O), rev-vdW-DF2 was off by a mean 0.24 eV (18% of their mean size), and by 34% in the changes between them, which missed our mark. The first figure is 17% in RPBE, 19% in BEEF-vdW and 19% in r²SCAN+rVV10."], "members": [{"member": "B", "note": "The top before the deep state has a minimum on its outer side that lies 0.14 eV under that side's state, so the barrier from there is that much higher.", "rev-vdW-DF2": 0.21, "RPBE": 0.2, "BEEF-vdW": 0.18, "r²SCAN+rVV10": 0.19}, {"member": "C", "note": "The shallow state has one of the film's atoms 1.2 Å off its site, so its energy includes that rearrangement.", "rev-vdW-DF2": 0.61, "RPBE": 0.59, "BEEF-vdW": 0.58, "r²SCAN+rVV10": 0.6}, {"member": "N", "rev-vdW-DF2": 1.33, "RPBE": 1.44, "BEEF-vdW": 1.41, "r²SCAN+rVV10": 1.39}, {"member": "O", "note": "The top before the deep state may be too high, as another route couldn't be settled in DFT. Its proposed saddle didn't converge.", "rev-vdW-DF2": 2.06, "RPBE": 2.17, "BEEF-vdW": 2.11, "r²SCAN+rVV10": 2.21}, {"member": "P", "note": "The shallow state has one of the film's atoms 1.5 Å off its site, so its energy includes that rearrangement. The shallow state isn't the lowest that was found. A structure with one of the film's atoms moved by over 1.5 Å lies 2.60 eV lower, in rev-vdW-DF2 on the structures' mesh, and such structures weren't sought for themselves. The deep state isn't the lowest that was found. A structure with one of the film's atoms moved by over 1.5 Å lies 2.88 eV lower, in rev-vdW-DF2 on the structures' mesh, and such structures weren't sought for themselves.", "rev-vdW-DF2": 3.55, "RPBE": 3.65, "BEEF-vdW": 3.65, "r²SCAN+rVV10": 3.81}, {"member": "S", "note": "The shallow state has one of the film's atoms 1.2 Å off its site, so its energy includes that rearrangement. The shallow state isn't the lowest that was found. A structure with one of the film's atoms moved by over 1.5 Å lies 2.79 eV lower, in rev-vdW-DF2 on the structures' mesh, and such structures weren't sought for themselves. The deep state isn't the lowest that was found. A structure with one of the film's atoms moved by over 1.5 Å lies 3.57 eV lower, in rev-vdW-DF2 on the structures' mesh, and such structures weren't sought for themselves. The top before the shallow state may be too high, as another route couldn't be settled in DFT. Its proposed saddle didn't converge. The top before the shallow state is mainly a motion of other atoms than the one that goes in, so its prefactors are rough.", "rev-vdW-DF2": 4.98, "RPBE": 5.07, "BEEF-vdW": 5.23, "r²SCAN+rVV10": 5.36}, {"member": "Cl", "note": "The state on the face has one of the film's atoms 1.4 Å off its site, so its energy includes that rearrangement. The shallow state has one of the film's atoms 1.3 Å off its site, so its energy includes that rearrangement. The shallow state isn't the lowest that was found. A structure with one of the film's atoms moved by over 1.5 Å lies 3.15 eV lower, in rev-vdW-DF2 on the structures' mesh, and such structures weren't sought for themselves. The deep state isn't the lowest that was found. A structure with one of the film's atoms moved by over 1.5 Å lies 3.65 eV lower, in rev-vdW-DF2 on the structures' mesh, and such structures weren't sought for themselves. The top before the shallow state isn't on PET-MAD's lowest route, which gave none in DFT, so it may be too high. DFT found no saddle between the proposed route's minima. The top before the shallow state is mainly a motion of other atoms than the one that goes in, so its prefactors are rough. The top before the deep state is mainly a motion of other atoms than the one that goes in, so its prefactors are rough.", "rev-vdW-DF2": 6.52, "RPBE": 6.66, "BEEF-vdW": 6.84, "r²SCAN+rVV10": 6.99}], "agreement": {"margin": 0.05, "all methods": {"on_each_member's_sign": {"agree": 7, "disagree": 0}, "on_each_pair's_order": {"agree": 21, "disagree": 0}}, "RPBE against rev-vdW-DF2": {"on_each_member's_sign": {"agree": 7, "disagree": 0}, "on_each_pair's_order": {"agree": 21, "disagree": 0}, "mean_difference": 0.0743, "mean_absolute_difference_as_percent_of_the_mean_size": 3.0, "mean_absolute_difference_in_changes_between_members_as_percent_of_their_mean_size": 2.5}, "BEEF-vdW against rev-vdW-DF2": {"on_each_member's_sign": {"agree": 7, "disagree": 0}, "on_each_pair's_order": {"agree": 21, "disagree": 0}, "mean_difference": 0.106, "mean_absolute_difference_as_percent_of_the_mean_size": 4.5, "mean_absolute_difference_in_changes_between_members_as_percent_of_their_mean_size": 5.6}, "r²SCAN+rVV10 against rev-vdW-DF2": {"on_each_member's_sign": {"agree": 7, "disagree": 0}, "on_each_pair's_order": {"agree": 21, "disagree": 0}, "mean_difference": 0.184, "mean_absolute_difference_as_percent_of_the_mean_size": 7.0, "mean_absolute_difference_in_changes_between_members_as_percent_of_their_mean_size": 8.2}}}, {"quantity": "the deep state's energy over that on the face, in eV", "methods_and_checks": ["Plane-wave PAW DFT in VASP 6.6.1, with its usual datasets at 450 eV. rev-vdW-DF2 made the structures, from the proposals of the learned potential PET-MAD. RPBE, BEEF-vdW and r²SCAN+rVV10 are single points on those, with all lengths scaled to each one's own lattice. The face is an ideal one, in a small cell with no other defect, and energies are electronic unless they say otherwise. The shallow zone is the first 2 to 3 Å under the face, and the deep one the next as many. The values are for one atom going under, while any others stay on the face. Our check against measurements, mostly quoted ones, had only lone atoms in pure metals, with no halogen and only two on a lattice site. It added the interstitials' zero-point energies. For the deepest H's energy against the enthalpy of solution in the bulk, in 14 cases (H), rev-vdW-DF2 was off by a mean 0.11 eV (24% of their mean size), and by 21% in the changes between them, which met our mark. The first figure is 42% in RPBE, 52% in BEEF-vdW and 23% in r²SCAN+rVV10. For the face's state against the deepest, beside the enthalpy of segregation, in 15 cases (C, S, Si and H), rev-vdW-DF2 was off by a mean 0.29 eV (23% of their mean size), and by 56% in the changes between them, which missed our mark. The first figure is 25% in RPBE, 25% in BEEF-vdW and 30% in r²SCAN+rVV10. Those on a lattice site were off by 0.70 eV (50%) and 0.75 eV (79%), against measurements that we had marked beforehand as weak. For the barriers against measured ones, most of which are of diffusion in the bulk and were set beside the inner hop's, in 15 cases (C, H, N and O), rev-vdW-DF2 was off by a mean 0.24 eV (18% of their mean size), and by 34% in the changes between them, which missed our mark. The first figure is 17% in RPBE, 19% in BEEF-vdW and 19% in r²SCAN+rVV10."], "members": [{"member": "B", "note": "The top before the deep state has a minimum on its outer side that lies 0.14 eV under that side's state, so the barrier from there is that much higher.", "rev-vdW-DF2": 0.44, "RPBE": 0.46, "BEEF-vdW": 0.44, "r²SCAN+rVV10": 0.41}, {"member": "C", "note": "The shallow state has one of the film's atoms 1.2 Å off its site, so its energy includes that rearrangement.", "rev-vdW-DF2": 1.65, "RPBE": 1.66, "BEEF-vdW": 1.69, "r²SCAN+rVV10": 1.66}, {"member": "N", "rev-vdW-DF2": 2.42, "RPBE": 2.55, "BEEF-vdW": 2.57, "r²SCAN+rVV10": 2.48}, {"member": "O", "note": "The top before the deep state may be too high, as another route couldn't be settled in DFT. Its proposed saddle didn't converge.", "rev-vdW-DF2": 2.78, "RPBE": 2.93, "BEEF-vdW": 2.93, "r²SCAN+rVV10": 2.86}, {"member": "P", "note": "The shallow state has one of the film's atoms 1.5 Å off its site, so its energy includes that rearrangement. The shallow state isn't the lowest that was found. A structure with one of the film's atoms moved by over 1.5 Å lies 2.60 eV lower, in rev-vdW-DF2 on the structures' mesh, and such structures weren't sought for themselves. The deep state isn't the lowest that was found. A structure with one of the film's atoms moved by over 1.5 Å lies 2.88 eV lower, in rev-vdW-DF2 on the structures' mesh, and such structures weren't sought for themselves.", "rev-vdW-DF2": 3.81, "RPBE": 3.84, "BEEF-vdW": 3.84, "r²SCAN+rVV10": 3.84}, {"member": "S", "note": "The shallow state has one of the film's atoms 1.2 Å off its site, so its energy includes that rearrangement. The shallow state isn't the lowest that was found. A structure with one of the film's atoms moved by over 1.5 Å lies 2.79 eV lower, in rev-vdW-DF2 on the structures' mesh, and such structures weren't sought for themselves. The deep state isn't the lowest that was found. A structure with one of the film's atoms moved by over 1.5 Å lies 3.57 eV lower, in rev-vdW-DF2 on the structures' mesh, and such structures weren't sought for themselves. The top before the shallow state may be too high, as another route couldn't be settled in DFT. Its proposed saddle didn't converge. The top before the shallow state is mainly a motion of other atoms than the one that goes in, so its prefactors are rough.", "rev-vdW-DF2": 5.93, "RPBE": 5.94, "BEEF-vdW": 6.04, "r²SCAN+rVV10": 6.07}, {"member": "Cl", "note": "The state on the face has one of the film's atoms 1.4 Å off its site, so its energy includes that rearrangement. The shallow state has one of the film's atoms 1.3 Å off its site, so its energy includes that rearrangement. The shallow state isn't the lowest that was found. A structure with one of the film's atoms moved by over 1.5 Å lies 3.15 eV lower, in rev-vdW-DF2 on the structures' mesh, and such structures weren't sought for themselves. The deep state isn't the lowest that was found. A structure with one of the film's atoms moved by over 1.5 Å lies 3.65 eV lower, in rev-vdW-DF2 on the structures' mesh, and such structures weren't sought for themselves. The top before the shallow state isn't on PET-MAD's lowest route, which gave none in DFT, so it may be too high. DFT found no saddle between the proposed route's minima. The top before the shallow state is mainly a motion of other atoms than the one that goes in, so its prefactors are rough. The top before the deep state is mainly a motion of other atoms than the one that goes in, so its prefactors are rough.", "rev-vdW-DF2": 7.33, "RPBE": 7.45, "BEEF-vdW": 7.63, "r²SCAN+rVV10": 7.83}], "agreement": {"margin": 0.05, "all methods": {"on_each_member's_sign": {"agree": 7, "disagree": 0}, "on_each_pair's_order": {"agree": 21, "disagree": 0}}, "RPBE against rev-vdW-DF2": {"on_each_member's_sign": {"agree": 7, "disagree": 0}, "on_each_pair's_order": {"agree": 21, "disagree": 0}, "mean_difference": 0.0671, "mean_absolute_difference_as_percent_of_the_mean_size": 1.9, "mean_absolute_difference_in_changes_between_members_as_percent_of_their_mean_size": 2.5}, "BEEF-vdW against rev-vdW-DF2": {"on_each_member's_sign": {"agree": 7, "disagree": 0}, "on_each_pair's_order": {"agree": 21, "disagree": 0}, "mean_difference": 0.111, "mean_absolute_difference_as_percent_of_the_mean_size": 3.2, "mean_absolute_difference_in_changes_between_members_as_percent_of_their_mean_size": 4.1}, "r²SCAN+rVV10 against rev-vdW-DF2": {"on_each_member's_sign": {"agree": 7, "disagree": 0}, "on_each_pair's_order": {"agree": 21, "disagree": 0}, "mean_difference": 0.113, "mean_absolute_difference_as_percent_of_the_mean_size": 3.5, "mean_absolute_difference_in_changes_between_members_as_percent_of_their_mean_size": 6.2}}}, {"quantity": "the barrier from the face to the shallow state, in eV", "methods_and_checks": ["Plane-wave PAW DFT in VASP 6.6.1, with its usual datasets at 450 eV. rev-vdW-DF2 made the structures, from the proposals of the learned potential PET-MAD. RPBE, BEEF-vdW and r²SCAN+rVV10 are single points on those, with all lengths scaled to each one's own lattice. The face is an ideal one, in a small cell with no other defect, and energies are electronic unless they say otherwise. The shallow zone is the first 2 to 3 Å under the face, and the deep one the next as many. The values are for one atom going under, while any others stay on the face. Our check against measurements, mostly quoted ones, had only lone atoms in pure metals, with no halogen and only two on a lattice site. It added the interstitials' zero-point energies. For the deepest H's energy against the enthalpy of solution in the bulk, in 14 cases (H), rev-vdW-DF2 was off by a mean 0.11 eV (24% of their mean size), and by 21% in the changes between them, which met our mark. The first figure is 42% in RPBE, 52% in BEEF-vdW and 23% in r²SCAN+rVV10. For the face's state against the deepest, beside the enthalpy of segregation, in 15 cases (C, S, Si and H), rev-vdW-DF2 was off by a mean 0.29 eV (23% of their mean size), and by 56% in the changes between them, which missed our mark. The first figure is 25% in RPBE, 25% in BEEF-vdW and 30% in r²SCAN+rVV10. Those on a lattice site were off by 0.70 eV (50%) and 0.75 eV (79%), against measurements that we had marked beforehand as weak. For the barriers against measured ones, most of which are of diffusion in the bulk and were set beside the inner hop's, in 15 cases (C, H, N and O), rev-vdW-DF2 was off by a mean 0.24 eV (18% of their mean size), and by 34% in the changes between them, which missed our mark. The first figure is 17% in RPBE, 19% in BEEF-vdW and 19% in r²SCAN+rVV10."], "members": [{"member": "C", "note": "The shallow state has one of the film's atoms 1.2 Å off its site, so its energy includes that rearrangement.", "rev-vdW-DF2": 1.21, "RPBE": 1.13, "BEEF-vdW": 1.18, "r²SCAN+rVV10": 1.28}, {"member": "N", "rev-vdW-DF2": 1.88, "RPBE": 1.9, "BEEF-vdW": 1.89, "r²SCAN+rVV10": 2.0}, {"member": "O", "note": "The top before the deep state may be too high, as another route couldn't be settled in DFT. Its proposed saddle didn't converge.", "rev-vdW-DF2": 2.26, "RPBE": 2.22, "BEEF-vdW": 2.19, "r²SCAN+rVV10": 2.31}, {"member": "P", "note": "The shallow state has one of the film's atoms 1.5 Å off its site, so its energy includes that rearrangement. The shallow state isn't the lowest that was found. A structure with one of the film's atoms moved by over 1.5 Å lies 2.60 eV lower, in rev-vdW-DF2 on the structures' mesh, and such structures weren't sought for themselves. The deep state isn't the lowest that was found. A structure with one of the film's atoms moved by over 1.5 Å lies 2.88 eV lower, in rev-vdW-DF2 on the structures' mesh, and such structures weren't sought for themselves.", "rev-vdW-DF2": 3.56, "RPBE": 3.66, "BEEF-vdW": 3.67, "r²SCAN+rVV10": 3.81}, {"member": "S", "note": "The shallow state has one of the film's atoms 1.2 Å off its site, so its energy includes that rearrangement. The shallow state isn't the lowest that was found. A structure with one of the film's atoms moved by over 1.5 Å lies 2.79 eV lower, in rev-vdW-DF2 on the structures' mesh, and such structures weren't sought for themselves. The deep state isn't the lowest that was found. A structure with one of the film's atoms moved by over 1.5 Å lies 3.57 eV lower, in rev-vdW-DF2 on the structures' mesh, and such structures weren't sought for themselves. The top before the shallow state may be too high, as another route couldn't be settled in DFT. Its proposed saddle didn't converge. The top before the shallow state is mainly a motion of other atoms than the one that goes in, so its prefactors are rough.", "rev-vdW-DF2": 5.21, "RPBE": 5.29, "BEEF-vdW": 5.42, "r²SCAN+rVV10": 5.59}, {"member": "Cl", "note": "The state on the face has one of the film's atoms 1.4 Å off its site, so its energy includes that rearrangement. The shallow state has one of the film's atoms 1.3 Å off its site, so its energy includes that rearrangement. The shallow state isn't the lowest that was found. A structure with one of the film's atoms moved by over 1.5 Å lies 3.15 eV lower, in rev-vdW-DF2 on the structures' mesh, and such structures weren't sought for themselves. The deep state isn't the lowest that was found. A structure with one of the film's atoms moved by over 1.5 Å lies 3.65 eV lower, in rev-vdW-DF2 on the structures' mesh, and such structures weren't sought for themselves. The top before the shallow state isn't on PET-MAD's lowest route, which gave none in DFT, so it may be too high. DFT found no saddle between the proposed route's minima. The top before the shallow state is mainly a motion of other atoms than the one that goes in, so its prefactors are rough. The top before the deep state is mainly a motion of other atoms than the one that goes in, so its prefactors are rough.", "rev-vdW-DF2": 6.69, "RPBE": 6.78, "BEEF-vdW": 6.96, "r²SCAN+rVV10": 7.16}], "agreement": {"margin": 0.05, "all methods": {"on_each_member's_sign": {"agree": 6, "disagree": 0}, "on_each_pair's_order": {"agree": 15, "disagree": 0}}, "RPBE against rev-vdW-DF2": {"on_each_member's_sign": {"agree": 6, "disagree": 0}, "on_each_pair's_order": {"agree": 15, "disagree": 0}, "mean_difference": 0.0283, "mean_absolute_difference_as_percent_of_the_mean_size": 2.0, "mean_absolute_difference_in_changes_between_members_as_percent_of_their_mean_size": 3.5}, "BEEF-vdW against rev-vdW-DF2": {"on_each_member's_sign": {"agree": 6, "disagree": 0}, "on_each_pair's_order": {"agree": 15, "disagree": 0}, "mean_difference": 0.0833, "mean_absolute_difference_as_percent_of_the_mean_size": 3.4, "mean_absolute_difference_in_changes_between_members_as_percent_of_their_mean_size": 6.5}, "r²SCAN+rVV10 against rev-vdW-DF2": {"on_each_member's_sign": {"agree": 6, "disagree": 0}, "on_each_pair's_order": {"agree": 15, "disagree": 0}, "mean_difference": 0.223, "mean_absolute_difference_as_percent_of_the_mean_size": 6.4, "mean_absolute_difference_in_changes_between_members_as_percent_of_their_mean_size": 8.2}}}]}